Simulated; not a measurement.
{"formula": "Al2O3", "space_group": "R-3c", "property": "the elastic constants, and the bulk, shear and Young's moduli", "method": {"name": "small strains, starting from the crystal as relaxed in rVV10", "program": "VASP 6.6.1", "run_in": "rVV10", "as_run": ["VASP strained the relaxed crystal, in rVV10."], "in_general": "The cell is strained slightly along each independent direction, its atoms are relaxed, and the elastic constants are read from the stresses, in the ground state's own method and magnetic order. The moduli are Hill's means for a dense polycrystal at 0 K. They say how a perfect crystal gives at first, and nothing of when it yields or breaks. Our DFT code, VASP or ABINIT gives the forces and stresses, and our own scripts fit the constants to them. Outside our DFT code they also relax the atoms, and they correct VASP's stress for its cutoff."}, "notes": ["VASP strained the relaxed crystal, in rVV10."], "values": {"bulk_modulus_in_GPa": 229, "shear_modulus_in_GPa": 143, "Young's_modulus_in_GPa": 356}, "structure": {"cell": {"a": 4.825, "c": 13.147}, "sites": [["Al", "12c", 0, 0, 0.1472], ["O", "18e", 0.3063, 0, 0.25]], "relaxed_in": "rVV10", "starting_structure": "a measured one from the Crystallography Open Database"}, "notes_on_the_results": {"notes": ["Elastic constants in GPa (atoms relaxed under strains of about 1%, x along a and y in the plane of a and b): C₁₁ = 446, C₁₂ = 148, C₁₃ = 106, C₃₃ = 450, C₄₄ = 127, C₁₄ = 22.7.", "A polycrystal, by Hill's mean: bulk modulus 229 GPa, shear modulus 143 GPa, Young's modulus 356 GPa, Poisson's ratio 0.24."]}, "run_times": {"this_calculation": ["The learned potential PET-OMat, finite-difference Hessian to precondition DFT's relaxation, 4 runs (10 atoms): 9 to 10 s each on 4 vCPUs (AMD EPYC), summing to 39 s.", "VASP, rVV10 relaxation in a fixed cell for the elastic constants, 4 runs (10 atoms, 6×6×6 k-mesh): from 74 s to 1.7 min (both of those: 2 steps) on 16 vCPUs, summing to 5.7 min.", "Together these used 93 vCPU-minutes."]}}